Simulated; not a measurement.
{"formula": "CrH2P3O10", "space_group": "P2_1/c", "property": "refractive index and optical absorption", "method": {"name": "r²SCAN+U by independent particles, moved to HSE06's gap, without excitons, local fields, phonons or spin–orbit coupling", "program": "dft", "known_error": "We have no test on magnets, and in our tests on 54 other crystals with direct gaps over 1.2 eV, it missed the refractive index measured below the gap by 3% on average."}, "notes": ["In a magnet one shift for all transitions is crude, and those within an ion's own shell, which colour many such crystals, are missing.", "The onsets share the error of HSE06's gap. In our tests on 44 magnetic insulators of 3d metals, HSE06 missed the measured gap, mostly an edge of absorption, by 0.7 eV on average, and was usually too wide.", "Coordinates of k are in the reciprocal axes of the conventional cell.", "The remaining notes are on the crystal's structure and ground state.", "In our tests on oxides, the gap in r²SCAN with a U missed measured ones by 0.5 eV on average, and was about as often too wide as too narrow.", "r²SCAN+U can choose the wrong magnetic order, or give one to a crystal that really has none."], "caution": "The crystal's structure or ground state is in some doubt; see the notes after the results.", "values": {"refractive_index_at_long_wavelengths": 1.61, "electronic_permittivity": 2.58, "refractive_index_at_589_nm": 1.62, "refractive_index_at_589_nm_by_polarisation": {"at 21° from c": 1.6, "along b": 1.63, "at 44° from a": 1.64}, "birefringence_at_long_wavelengths": 0.029, "birefringence_at_589_nm": 0.031, "abbe_number": 61, "onset_of_direct_absorption_at_1_per_μm_eV": 5.28, "onset_above_band_gap_eV": 0.03, "onset_of_direct_absorption_at_10_per_μm_eV": 6.77, "direct_absorption_at_589_nm_per_μm": 0, "efficiency_of_an_ideal_solar_cell_0.5_μm_thick_by_direct_absorption_percent": 0.0}, "structure": {"cell": {"a": 7.367, "b": 8.723, "c": 12.39, "beta": 113}, "sites": [["Cr", "4e", 0.2452, 0.0682, 0.2063], ["H", "4e", 0.2237, 0.137, 0.4448], ["H", "4e", 0.25, 0.6822, 0.8873], ["P", "4e", 0.1423, 0.1127, 0.7935], ["P", "4e", 0.2081, 0.6179, 0.4781], ["P", "4e", 0.353, 0.1085, 0.6359], ["O", "4e", 0.0108, 0.1447, 0.0761], ["O", "4e", 0.0752, 0.5803, 0.7509], ["O", "4e", 0.1983, 0.2206, 0.3142], ["O", "4e", 0.2025, 0.0826, 0.5085], ["O", "4e", 0.228, 0.0396, 0.7071], ["O", "4e", 0.2564, 0.0286, 0.9135], ["O", "4e", 0.299, 0.5837, 0.6064], ["O", "4e", 0.3237, 0.7541, 0.4555], ["O", "4e", 0.3992, 0.2257, 0.1688], ["O", "4e", 0.4704, -0.0078, 0.3395]], "relaxed_in": "r²SCAN+U (U = 1 eV on Cr)", "starting_structure": "a calculated one from the Materials Project"}, "ground_state": {"method": "r²SCAN+U", "program": "dft", "energy_above_hull_meV_per_atom": 0, "magnetic_order": "ferromagnetic", "kind_of_order_is_decided_in_this_method": false}, "notes_on_the_results": {"notes": ["Every transition is moved up by 1.59 eV, which makes the least direct gap 5.24 eV, as in HSE06. That is also its band gap.", "The transition across r²SCAN+U's least direct gap, at a point near k = (0.38, 0, −0.59), is weak: its Kane energy 2|p|²/m is 0.02 eV, as a mean over polarisations. That is summed over the 2 transitions within about 0.03 eV of the lowest. The first transition at that point whose mean Kane energy is 1 eV or more lies 2.11 eV higher.", "Some polarisation reaches 1 per μm at 5.25 eV, and at 5.41 eV all of them do, a spread of 0.16 eV. The first polarisation lies at 22° from a and the last at 39° from c, 85° apart.", "Up to 12 eV, the mean ε₂, smoothed by 0.1 eV, has peaks of 0.33 at 5.6 eV, 1.2 at 7.3 eV and 1.5 at 7.8 eV.", "The remaining notes are on the crystal's structure and ground state.", "The magnetic order is undecided, since the lowest states are too close to rank with confidence."]}, "run_times": {"this_property": ["HSE06 single point with band energies (64 atoms, 12 k-points, bands at 9 k-points, spin-polarised): 92 s on 32 vCPUs (AMD EPYC).", "r²SCAN+U single point with independent-particle optics (64 atoms, 60 k-points, 376 bands, k·p interpolation between the k-points, spin-polarised): 3.6 min on 16 vCPUs (AMD EPYC).", "r²SCAN+U single point with independent-particle optics (64 atoms, 60 k-points, 1 k-point for the optics, 121 empty bands, spin-polarised): 2.8 min on 16 vCPUs (AMD EPYC).", "Together these used 2.5 vCPU-hours."]}}